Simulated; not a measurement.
{"formula": "FeCoCuGe2", "space_group": "Pmma", "property": "magnetic moments under pressure", "method": {"name": "r²SCAN, from cells of slightly less and more volume with the shape and atoms relaxed, at 0 K", "program": "dft", "known_error": "In our tests of r²SCAN on three strongly magnetic metals, the net moment's fall with pressure was within 12% of the measured one in two of them, but three times too small in YFe₂, and in 29 crystals whose d ln m/d ln V was 1 or more, another meta-GGA found no magnetic order in half, and typically differed by a factor of two in the rest."}, "notes": ["The remaining notes are on the crystal's structure and ground state.", "r²SCAN puts the magnetic metals Cr, Fe and Co too low in energy beside many of their compounds, so one that has been made can seem unstable, most of all where that element is among its competing phases.", "r²SCAN can give a metal moments that are too large, or that the real one lacks, and can choose the wrong order."], "structure": {"cell": {"a": 4.914, "b": 3.964, "c": 6.755}, "sites": [["Fe", "2e", 0.25, 0, 0.3427], ["Co", "2a", 0, 0, 0], ["Cu", "2d", 0, 0.5, 0.5], ["Ge", "2e", 0.25, 0, 0.6937], ["Ge", "2f", 0.25, 0.5, 0.1207]], "relaxed_in": "r²SCAN", "starting_structure": "a calculated one, made by putting other elements into a structure from the Materials Project or the Crystallography Open Database and relaxing it with the learned potential PET-OMat"}, "values": {"log_moment_slope_with_log_volume": 2.24, "hydrostatic_bulk_modulus_GPa": 130}, "ground_state": {"method": "r²SCAN", "program": "dft", "energy_above_hull_meV_per_atom": 83, "magnetic_order": "antiferromagnetic"}, "notes_on_the_results": {"notes": ["With 2% less and more volume (steps of 0.02 in ln V), and the shape and atoms relaxed, in the same magnetic order, the pressure changes by +2.71 and −2.50 GPa, which is a bulk modulus of 130 GPa. Each 1% of volume changes a by 0.28%, b by 0.37% and c by 0.35%.", "The integral of the spin density's size, which is 0.78 μB per atom, changes by −4.73% when squeezed and by +4.24% when stretched, so d ln m/d ln V is 2.24."]}, "run_times": {"this_property": ["r²SCAN relaxation in a fixed cell, 8 runs (20 atoms, 320 k-points, spin-polarised): from 36 s (2 steps) to 1.9 min (3 steps) on 16 vCPUs, summing to 8.4 min."]}}